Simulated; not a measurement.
{"formula": "Ba2Mg2As3", "space_group": "C2/m", "property": "large polarons", "method": {"name": "r²SCAN+rVV10, by Fröhlich's model and Feynman's solution of it, from the band masses, the Born charges and the vibrations at Γ, with the response to a field in r²SCAN", "program": "dft", "known_error": "In our tests on six simple semiconductors and halides, the electrons' coupling lay within 20% of the value that follows from measurements in five (listed by Devreese, arXiv:cond-mat/0004497) and was half of it in CuCl (whose measured phonon we took from memory), and holes, edges of d or f bands and compounds of Pb, Bi or Po weren't tested."}, "notes": ["Spin–orbit coupling is left out. Where an edge is made of the levels of As, other than s levels, it can change that carrier's mass severalfold, and the other values change with the mass.", "Masses are in electron masses, at the polar phonons' energy from each band edge, and α is the Fröhlich coupling. The model leaves out short-range forces, which can trap a carrier whatever its α.", "Here k is in the reciprocal vectors of the cell that is given."], "caution": "Some of these results are doubtful; see the notes after them.", "structure": {"cell": {"a": 17.202, "b": 4.517, "c": 12.689, "beta": 126.27}, "sites": [["Ba", "4i", 0.113, 0, 0.4607], ["Ba", "4i", 0.2294, 0, 0.8311], ["Mg", "4i", 0.0856, 0, 0.1509], ["Mg", "4i", 0.4642, 0, 0.1825], ["As", "4i", 0.109, 0, 0.9583], ["As", "4i", 0.3507, 0, 0.7058], ["As", "4i", 0.4325, 0, 0.3802]], "relaxed_in": "r²SCAN+rVV10", "starting_structure": "a calculated one, made by putting other elements into a structure from the Materials Project or the Crystallography Open Database and relaxing it with the learned potential PET-OMat"}, "values": {"electron_frohlich_coupling": 1.13, "electron_polaron_binding_meV": 26, "electron_polaron_mass_m_e": 0.77, "hole_frohlich_coupling": 1.21, "hole_polaron_binding_meV": 27, "hole_polaron_mass_m_e": 0.85, "mean_longitudinal_polar_phonon_meV": 22}, "ground_state": {"method": "r²SCAN+rVV10", "program": "dft", "energy_above_hull_meV_per_atom": 8, "magnetic_order": "none"}, "notes_on_the_results": {"notes": ["ε∞ is 8.78 and ε₀ is 16.3, and 1/ε∞ − 1/ε₀, as a mean over directions, is 0.0525. The longitudinal polar modes that screen most lie between 15 and 35 meV.", "Electrons, at a point near k = (0.71, 0, −0.18): the conductivity mass is 0.59, and α uses ⟨√m⟩² = 0.73. Summed over the polar modes, α is 1.13, and with a mean phonon of 23 meV the length √(ħ/2mω) is 15.2 Å. The polaron is bound by 25.7 meV, and its mass is 0.77. With the band's anisotropy, the coupling is taken to add to the polaron's mass as α = 1.47 would in a round band. By direction and band, the masses run from about 0.31 to 4.1 or more, so one mass stands for them only roughly.", "Holes, at the zone-boundary point k = (1, 0, 0): the conductivity mass is 0.61, and α uses ⟨√m⟩² = 0.83. Summed over the polar modes, α is 1.21, and with a mean phonon of 22 meV the length √(ħ/2mω) is 14.3 Å. The polaron is bound by 27.5 meV, and its mass is 0.85. With the band's anisotropy, the coupling is taken to add to the polaron's mass as α = 1.74 would in a round band. By direction and band, the masses run from about 0.26 to 5.4 or more, so one mass stands for them only roughly.", "With so narrow a calculated gap, ε∞ and a light band's mass can be far off, and the polarons' values with them.", "The remaining notes are on the crystal's structure and ground state.", "At its size, the gap in r²SCAN+rVV10 is typically 20 to 40% too narrow, by our tests, and can be under half the real one."]}, "run_times": {"this_property": ["r²SCAN+rVV10 finite-difference Γ-point phonons with their ground state (14 atoms, 108 k-points): 6.6 min on 16 vCPUs (Intel Xeon).", "r²SCAN DFPT permittivity and Born charges with their ground state (14 atoms, 108 k-points, further k-points of its own for the field's response): 3.8 min on 16 vCPUs (Intel Xeon).", "r²SCAN+rVV10 single point with band energies, 2 runs (14 atoms, 81 k-points): 29 s (bands at 105 k-points) and 32 s (bands at 196 k-points) on 16 vCPUs (Intel Xeon).", "Together these used 3.0 vCPU-hours."]}}